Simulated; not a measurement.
{"formula": "Sc2ZnGa9", "space_group": "P4/mmm", "property": "relaxed structure and formation energy", "method": {"name": "r²SCAN", "program": "dft", "known_error": "On alloys and other crystals with few anions or none in our tests, it missed measured formation enthalpies by 0.05 eV per atom and volumes by 1.5% on average. Its competing phases and elements may have used any of our builds. Put on one zero, their energies agreed within 0.13 meV per atom in nine of ten, but about one magnetic run in fifty ended in another state."}, "notes": ["A learned potential took the relaxation's first steps, and DFT finished it. No distortion of lower symmetry was looked for, except any that an order of spins or orbitals brings, so the crystal may be unstable against one.", "The hull is built from a list of measured and predicted phases of these elements, in the same method. Most of those were relaxed by a learned potential and then loosely by DFT, which in a few left the potential's cell as it was.", "In our tests the cohesive energies of 22 transition metals missed by 0.4 eV per atom on average, and a compound carries its elements' errors in proportion.", "The states at the Fermi level are averaged over about 0.1 eV.", "A label such as Ga1 counts that element's sites, in the structure's order.", "The formation energy is relative to hcp Sc (ferromagnetic in r²SCAN, unlike the real metal; the moments lower that metal by about 40 meV per Sc atom), hcp Zn and α-Ga.", "Our list of phases has no other structure of this formula, so none was compared."], "structure": {"cell": {"a": 4.074, "c": 12.259}, "sites": [["Sc", "2g", 0, 0, 0.3346], ["Zn", "1a", 0, 0, 0], ["Ga", "1c", 0.5, 0.5, 0], ["Ga", "2e", 0, 0.5, 0.5], ["Ga", "2h", 0.5, 0.5, 0.3361], ["Ga", "4i", 0, 0.5, 0.1602]], "relaxed_in": "r²SCAN", "before_relaxation": {"source": "a calculated one from the Alexandria database", "space_group": "P4/mmm", "cell": {"a": 4.146, "c": 12.294}, "sites": [["Sc", "2g", 0, 0, 0.3348], ["Zn", "1a", 0, 0, 0], ["Ga", "1c", 0.5, 0.5, 0], ["Ga", "2e", 0, 0.5, 0.5], ["Ga", "2h", 0.5, 0.5, 0.3343], ["Ga", "4i", 0, 0.5, 0.1599]]}}, "values": {"formation_energy_eV_per_atom": -0.263, "energy_above_hull_meV_per_atom": 83, "cohesive_energy_eV_per_atom": 3.19, "band_gap_eV": 0.0, "states_at_fermi_level_per_eV_per_atom": 0.41, "unenhanced_sommerfeld_coefficient_mJ_per_K2_per_mol_of_atoms": 0.98, "density_g_per_cm3": 6.39, "volume_Å3_per_atom": 16.95, "magnetic_order": "none", "dimensions_of_bonding": 3, "is_polar": false, "nearest_neighbours_Å": {"Ga–Ga": 2.83, "Zn–Ga": 2.83, "Sc–Ga": 2.87}, "neighbours": {"Sc": "12 Ga (4 at 2.87, 4 at 2.88 and 4 at 2.95 Å) [cuboctahedron]", "Zn": "12 Ga (8 at 2.83 and 4 at 2.88 Å) [cuboctahedron]", "Ga1": "8 Ga at 2.83 Å and 4 Zn at 2.88 Å [cuboctahedron]", "Ga2": "8 Ga (4 at 2.86 and 4 at 2.88 Å) and 4 Sc at 2.87 Å [cuboctahedron]", "Ga3": "8 Ga (4 at 2.86 and 4 at 2.97 Å) and 4 Sc at 2.88 Å [cuboctahedron]", "Ga4": "2 Zn at 2.83 Å, 8 Ga (2 at 2.83, 4 at 2.88 and 2 at 2.97 Å) and 2 Sc at 2.95 Å [cuboctahedron]"}, "lowest_mixture_of_other_formulas": [{"formula": "Sc2ZnGa5", "space_group": "Pbam", "share_of_atoms": 0.667, "formation_energy_eV_per_atom": -0.519, "structure_is_from": "Alexandria"}, {"formula": "Ga", "share_of_atoms": 0.333}], "energy_above_that_mixture_meV_per_atom": 83}, "notes_on_the_results": {"notes": ["No lower state came from starting with parallel or opposed spins."]}, "run_times": {"relaxation_and_ground_state": ["The learned potential PET-MAD, first guess at the structure, which DFT may not use (12 atoms): 15 s on 4 vCPUs (AMD EPYC).", "r²SCAN single point, 6 runs (12 atoms): from 5 s (144 k-points, light settings) to 13 s (144 k-points, spin-polarised, light settings) on 4 vCPUs (AMD EPYC), summing to 57 s.", "r²SCAN single point, 4 runs (24 atoms, 72 k-points, spin-polarised, light settings): 7 to 11 s each on 16 vCPUs, summing to 38 s.", "r²SCAN relaxation, 2 runs (12 atoms): 7 s (243 k-points, 4 steps) and 10 s (432 k-points, 5 steps) on 16 vCPUs (AMD EPYC).", "r²SCAN single point with band energies (12 atoms, 256 k-points, bands at 130 k-points): 14 s on 16 vCPUs (AMD EPYC).", "Together these used 23 vCPU-minutes."]}}